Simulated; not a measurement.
{"formula": "Ba3YMg4", "space_group": "P4/mmm", "property": "relaxed structure and formation energy", "method": {"name": "r²SCAN", "program": "dft", "known_error": "On alloys and other crystals with few anions or none in our tests, it missed measured formation enthalpies by 0.05 eV per atom and volumes by 1.5% on average. Its competing phases and elements may have used any of our builds. Put on one zero, their energies agreed within 0.13 meV per atom in nine of ten, but about one magnetic run in fifty ended in another state."}, "notes": ["A learned potential took the relaxation's first steps, and DFT finished it. No distortion of lower symmetry was looked for, except any that an order of spins or orbitals brings, so the crystal may be unstable against one.", "The hull is built from a list of measured and predicted phases of these elements, in the same method. Most of those were relaxed by a learned potential and then loosely by DFT, which in a few left the potential's cell as it was.", "In our tests the cohesive energies of 22 transition metals missed by 0.4 eV per atom on average, and a compound carries its elements' errors in proportion.", "The states at the Fermi level are averaged over about 0.1 eV.", "A label such as Ba1 counts that element's sites, in the structure's order.", "The formation energy is relative to bcc Ba, hcp Y (ferromagnetic in r²SCAN, unlike the real metal; the moments lower that metal by about 40 meV per Y atom) and hcp Mg.", "Our list of phases has no other structure of this formula, so none was compared."], "caution": "Some of these results are doubtful; see the notes after them.", "values": {"formation_energy_eV_per_atom": -0.04, "energy_above_hull_meV_per_atom": 42, "cohesive_energy_eV_per_atom": 2.17, "band_gap_eV": 0.0, "states_at_fermi_level_per_eV_per_atom": 0.7, "unenhanced_sommerfeld_coefficient_mJ_per_K2_per_mol_of_atoms": 1.66, "density_g_per_cm3": 3.3, "volume_Å3_per_atom": 37.6, "magnetic_order": "ferromagnetic", "kind_of_order_is_decided_in_this_method": false, "net_moment_μB_per_formula_unit": 0.16, "dimensions_of_bonding": 3, "is_polar": false, "nearest_neighbours_Å": {"Mg–Mg": 3.29, "Y–Mg": 3.36, "Ba–Mg": 3.74}, "neighbours": {"Ba1": "8 Mg at 3.74 Å and 4 Ba at 4.14 Å", "Ba2": "8 Mg (4 at 3.77 and 4 at 3.80 Å), 1 Y at 4.06 Å and 4 Ba at 4.14 Å", "Y": "8 Mg at 3.36 Å and 2 Ba at 4.06 Å", "Mg1": "8 Ba (4 at 3.74 and 4 at 3.77 Å)", "Mg2": "1 Mg at 3.29 Å, 4 Y at 3.36 Å and 4 Ba at 3.80 Å"}, "lowest_mixture_of_other_formulas": [{"formula": "BaMg2", "space_group": "P6_3/mmc", "share_of_atoms": 0.562, "formation_energy_eV_per_atom": -0.097, "structure_is_from": "the Materials Project"}, {"formula": "YMg", "space_group": "Pm-3m", "share_of_atoms": 0.25, "formation_energy_eV_per_atom": -0.112, "structure_is_from": "the Materials Project"}, {"formula": "Ba", "share_of_atoms": 0.188}], "energy_above_that_mixture_meV_per_atom": 42}, "structure": {"cell": {"a": 4.142, "c": 17.53}, "sites": [["Ba", "1a", 0, 0, 0], ["Ba", "2g", 0, 0, 0.2681], ["Y", "1b", 0, 0, 0.5], ["Mg", "2h", 0.5, 0.5, 0.1329], ["Mg", "2h", 0.5, 0.5, 0.4063]], "relaxed_in": "r²SCAN", "before_relaxation": {"source": "a calculated one from the Alexandria database", "space_group": "P4/mmm", "cell": {"a": 4.133, "c": 17.44}, "sites": [["Ba", "1a", 0, 0, 0], ["Ba", "2g", 0, 0, 0.2685], ["Y", "1b", 0, 0, 0.5], ["Mg", "2h", 0.5, 0.5, 0.1332], ["Mg", "2h", 0.5, 0.5, 0.4056]]}}, "notes_on_the_results": {"notes": ["The relaxed crystal is itself among the listed phases, one from Alexandria.", "The magnetic order is undecided, since a rougher run with opposed spins, which are slight within the atomic spheres, ended near or below parallel spins and wasn't followed up. DFT often gives a metal weak moments that the real one lacks, so this one's may not be real."]}, "run_times": {"relaxation_and_ground_state": ["The learned potential PET-MAD, first guess at the structure, which DFT may not use (8 atoms): 14 s on 4 vCPUs (AMD EPYC).", "r²SCAN single point, 5 runs (8 atoms): from 7 s (100 k-points, light settings) to 21 s (144 k-points, spin-polarised, light settings) on 4 vCPUs (AMD EPYC), summing to 81 s.", "r²SCAN single point, 3 runs (16 atoms, spin-polarised, light settings): from 10 s to 17 s (both of those: 72 k-points) on 16 vCPUs (AMD EPYC), summing to 39 s.", "r²SCAN relaxation, 3 runs (8 atoms, 5 steps): from 11 s (288 k-points) to 24 s (288 k-points, spin-polarised) on 16 vCPUs (AMD EPYC), summing to 50 s.", "r²SCAN single point with band energies (8 atoms, 288 k-points, bands at 100 k-points, spin-polarised): 21 s on 16 vCPUs (AMD EPYC).", "Together these used 36 vCPU-minutes."]}}